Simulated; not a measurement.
{"title": "First ligand exchange, on amorphous InGaZnO₄ with 6.9 OH per nm²: SiH₂(NHtBu)₂ binds at O–H and loses NHtBu as tBuNH₂", "sort": "first ligand exchange", "process": "Steps of this sort occur in a precursor's half-cycle of atomic layer deposition. These molecules and this surface are one of many combinations that were calculated for comparison, and need not be a working process.", "equation": "O–H* + SiH₂(NHtBu)₂ → O–SiH₂(NHtBu)* + tBuNH₂", "notation": "A star marks what is bound to the surface. NHtBu is tert-butylamido.", "surface": "amorphous InGaZnO₄ with 6.9 OH per nm²", "molecules": ["SiH₂(NHtBu)₂, bis(tert-butylamino)silane (BTBAS)", "tBuNH₂, tert-butylamine"], "series": [{"series": "on several surfaces: SiH₂(NHtBu)₂ binds at X–H and loses NHtBu as tBuNH₂", "what_changes": "the surface", "here": "amorphous InGaZnO₄ with 6.9 OH per nm²"}, {"series": "on amorphous InGaZnO₄ with 6.9 OH per nm²: SiH₂L₂ binds at O–H and loses L as HL", "what_changes": "the ligand L", "here": "NHtBu"}, {"series": "on amorphous InGaZnO₄ with 6.9 OH per nm²: SiH₂(NHtBu)₂ loses one NHtBu after another, the first as it arrives from the gas", "what_changes": "the number of ligands already lost", "here": 0}], "method": {"slab": "The slab was cut from a glass that the learned potential PET-MAD-S 1.6 quenched from the melt, and that r²SCAN+rVV10 relaxed to zero stress. Its lower part is held, and carries three split water molecules. That potential placed the water, and annealed the slab, and r²SCAN+rVV10 then chose among several forms. This is one patch of 1.2 nm² of one glass, whose sites differ from each other and from other patches'. For this record DFT relaxed all but the 49 held atoms of the slab's 105 (Ga₁₂In₁₂Zn₁₂H₁₄O₅₅), in a periodic cell of 10.83 by 10.76 Å at 88° (1.16 nm²) that is 30 Å high. Any DFT that went into making the slab beforehand, as for its lattice constants, was done in our DFT code, another plane-wave PAW code.", "dft": "Plane-wave PAW DFT in VASP 6.6.1, with a cutoff of 500 eV, the Γ point alone, Gaussian smearing of 0.01 eV and a dipole correction. Each gas is one molecule in a box, at the same cutoff. The PAW datasets are VASP's C_GW_new, Ga_d, H_GW, In_d, N_GW_new, O_GW_new, Si and Zn_GW, whose projectors are applied in real space on slabs. Structures were converged on r²SCAN+rVV10's own forces, to 0.03 eV/Å unless a doubt says otherwise, by our optimiser, in which a learned potential only chooses the next point, or for some of this step's minima by a preconditioned L-BFGS on DFT's forces alone. Each energy is then a single point from a fresh start, with its total moment held at a whole number. Where a closed shell on a slab had orbitals that polarise easily, or a narrow gap, a start with opposed moments was tried too, and a triplet if that won, if the gap was narrow or, in r²SCAN+rVV10, if one atom had filled and empty levels close together. A molecule with a small gap was tried at other total moments. Other methods began from r²SCAN+rVV10's moments, and on a slab kept an open shell's total. The lowest state is given, and that search can miss a lower one. The values in HSE06-D3(BJ), rev-vdW-DF2 and RPBE are such single points on r²SCAN+rVV10's structures, and not those methods' own minima or saddles. RPBE has no dispersion term, so can put a state that dispersion binds, as it does a large adsorbed molecule, far too high. Short launches in RPBE start each run, seed its spins, and print the charges of r²SCAN+rVV10's orbitals, which they then hold still. Their energies and forces, of which VASP can warn, aren't used.", "search": "Paths were searched with the potential PET-MAD (PET-MAD-S 1.6, learned from r²SCAN without spin), with D3(BJ) added. From 22 choices of reacting atoms it relaxed 336 poses with the bonds half made, tried to climb from 48 of them to saddles, and drove the bonds from 30 other starts, and found 55 paths, repeats included. The choices were of these sorts: at an OH bonded to one Ga, with that group's own hydrogen; at an OH bonded to two Zn, with that group's own hydrogen; at an OH bonded to one Ga and one In, with that group's own hydrogen; at an OH bonded to one Ga, with the proton of a neighbour, an OH bonded to one Ga; at an OH bonded to two Zn, with the proton of a neighbour, an OH bonded to one In and one Zn; at an OH bonded to one Ga, with the proton of a neighbour, an OH bonded to two Zn; at an OH bonded to one Ga and one In, with the proton of a neighbour, an OH bonded to one Ga and one In. A second learned potential made 192 further searches for saddles and relaxed 200 poses of the adsorbed gas. 7 of the lowest paths were then tried in DFT. The record gives one that runs downhill from the gas if there is one, and otherwise the lowest, preferring those without side reactions. Each saddle has a negative curvature in DFT, and was followed down on both sides. A lower path, or another reaction altogether, may exist. Any barrier between the gas and the path's start wasn't searched for in DFT."}, "known_errors": ["This sort of step missed our check against measurements. Against 4 measured apparent activation energies, of silanes with silica's OH and of water with Al–CH₃, with zero-point terms added, r²SCAN+rVV10 was off by 0.27 eV on average (31% of their mean size), and too low in 2. On the same structures the error was 0.26 eV (30%) in HSE06-D3(BJ), 0.28 eV (33%) in rev-vdW-DF2, 0.48 eV (56%) in RPBE. Of 5 differences over 0.3 eV between those cases, r²SCAN+rVV10 had the right sign in 3, and was off by 0.45 eV (55%) on average. One reference was measured in supercritical CO₂, and one is our slope through two measured rates. No barrier of a metal precursor, or on a nitride, was checked. As a rough test of energies, one molecule's ligand exchanges in r²SCAN+rVV10 released this share of a whole cycle's measured heat, which includes the film's condensation: 72% for Al₂O₃. These checks, and any counts of repeated searches, are from calculations in our DFT code, another code. On our DFT code's structures for 81 cases, VASP's barriers and energies differed from that code's by a mean 0.016 eV in r²SCAN+rVV10 (1.4% of their mean size), by 0.009 eV or less in HSE06-D3(BJ) and RPBE (under 1%), and by 0.031 eV in rev-vdW-DF2 (3%). In the 38 quickest of 64 cases that were repeated whole, r²SCAN+rVV10's values differed by a median 0.013 eV (1%). But three of those searches ended with another path or site, and had values up to fourfold, or 1.5 eV, apart.", "In 97 random steps of this kind, searched with one potential, a second search with twice the tries found a path more than 0.1 eV lower, or one with no barrier, in 16, where barriers averaged 0.9 eV. Three slower ones hadn't ended, and neither search can find a mechanism that wasn't among its routes.", "In our DFT code, a finer k-mesh moved barriers and reaction energies by under 0.01 eV on average (under 1%), and by 0.17 eV at most.", "Energies are electronic ones, extrapolated to no smearing, with no zero-point, thermal or entropy terms and no spin–orbit coupling. They hold for this slab and coverage, and the slab's size wasn't varied for this case."], "doubts": ["Some of these results are doubtful; see the notes after them."], "reacting_bonds": {"site_and_mechanism": "at an OH bonded to one Ga and one In, with the proton of a neighbour, an OH bonded to one Ga and one In", "bonds_to_form": ["H105–N113", "Si106–O82"], "bonds_to_break": ["O76–H105"], "bonds_free_to_break_or_stay": ["Si106–N113"]}, "outcome": "One saddle was found on the path. The path's largest rise is from the path's start to the products apart.", "values": [{"quantity": "barrier, for a part of the step", "definition": "The energy of the saddle less that of the path's start.", "eV": null}, {"quantity": "saddle's energy from the gas, for a part of the step", "definition": "The energy of the saddle less that of the reactants apart. It's negative where the saddle lies below the gas's level.", "eV": null}, {"quantity": "reverse barrier, for a part of the step", "definition": "The energy of the saddle less that of the path's end.", "eV": null}, {"quantity": "largest rise", "definition": "Each method's own largest rise from one state to a later one, between the reactants and the products, among the states that it calculated. In r²SCAN+rVV10 it's from the path's start to the products apart.", "eV": {"r²SCAN+rVV10": 1.17, "HSE06-D3(BJ)": 1.15, "rev-vdW-DF2": 0.98, "RPBE": 1.11}, "agreement": "The slab's 3 methods with dispersion span 0.19 eV, or 16% of r²SCAN+rVV10's value."}, {"quantity": "adsorption energy", "definition": "The energy of the path's start less that of the reactants apart. It's negative where the gas binds, before it reacts. Only places near the reacting sites were searched.", "eV": {"r²SCAN+rVV10": -1.49, "HSE06-D3(BJ)": -1.53, "rev-vdW-DF2": -1.31, "RPBE": 0.45}, "agreement": "The slab's 3 methods with dispersion agree on the sign, and span 0.22 eV, or 15% of r²SCAN+rVV10's value. RPBE, without dispersion, has the opposite sign to r²SCAN+rVV10."}, {"quantity": "reaction energy", "definition": "The energy of the products apart less that of the reactants apart. It's negative where the step releases energy. The surface after was relaxed from this path's end, and may not be in its lowest form.", "eV": {"r²SCAN+rVV10": -0.32, "HSE06-D3(BJ)": -0.38, "rev-vdW-DF2": -0.34, "RPBE": 0.51}, "agreement": "The slab's 3 methods with dispersion agree on the sign, and span 0.06 eV, or 19% of r²SCAN+rVV10's value. RPBE, without dispersion, has the opposite sign to r²SCAN+rVV10."}, {"quantity": "reaction energy to the lowest product found", "definition": "The same equation's energy, to the lowest product of a separate search over sites and conformers, which a learned potential proposed and DFT relaxed. No path to that product was calculated. This case's series take this value. Its route or site, before it relaxed: at an OH bonded to one Ga, with that group's own hydrogen. In it O66 is bonded to Si106 and Ga81; Si106 is bonded to H107, H108, O66 and N128.", "eV": {"r²SCAN+rVV10": -1.32, "HSE06-D3(BJ)": -1.4, "rev-vdW-DF2": -1.23, "RPBE": -0.6}, "agreement": "The slab's 3 methods with dispersion agree on the sign, and span 0.17 eV, or 13% of r²SCAN+rVV10's value. RPBE, without dispersion, has the same sign as r²SCAN+rVV10."}, {"quantity": "reaction energy before anything leaves", "definition": "The energy of the path's end less that of the reactants apart.", "eV": {"r²SCAN+rVV10": -1.06, "HSE06-D3(BJ)": -1.14, "rev-vdW-DF2": -0.97, "RPBE": 0.96}, "agreement": "The slab's 3 methods with dispersion agree on the sign, and span 0.17 eV, or 16% of r²SCAN+rVV10's value. RPBE, without dispersion, has the opposite sign to r²SCAN+rVV10."}, {"quantity": "desorption energy of what leaves", "definition": "The energy of the products apart less that of the path's end. It includes the surface's relaxation afterwards, and no barrier to it was searched for.", "eV": {"r²SCAN+rVV10": 0.75, "HSE06-D3(BJ)": 0.76, "rev-vdW-DF2": 0.64, "RPBE": -0.45}, "agreement": "The slab's 3 methods with dispersion agree on the sign, and span 0.12 eV, or 16% of r²SCAN+rVV10's value. RPBE, without dispersion, has the opposite sign to r²SCAN+rVV10."}], "notes": ["Where two minima follow each other on the path, the saddle between them wasn't located. They can differ in conformation or in bonding.", "No rate is given, since the barrier or the vibrations that were calculated don't support one.", "HSE06-D3(BJ)'s exact exchange is on VASP's coarser grid (PRECFOCK = Fast). "], "states": {"about": "All of these are r²SCAN+rVV10's, unless a key names another method. An atom's number is its place in the cell, and a bonded neighbour is any atom within about 1.3 times the sum of the covalent radii, which at a saddle can be a mere contact. Energies count from the surface before the step, with any arriving gas far away. An imaginary wavenumber is from DFT's curvature along a direction that the optimiser's model gave, so its size is roughly a lower limit. Stiff vibrations are the harmonic ones above 1300 cm⁻¹, of the atoms around the reacting bonds alone. A slab's gap and edges are those of the whole thin slab at its k-points, surface states and underside included, so they aren't the material's own. Where a molecule has no bound empty level, its LUMO is a state of its box. The dipole is the whole cell's, and is positive where its positive end is on top. Bader's charges are from VASP's smooth valence density, in basins that critic2 found, and in tests lay up to 0.23 e from those of our DFT code (about 6% of Si's, and 10% of H's). ", "in_order": [{"state": "the surface before the step", "is": "a minimum", "lengths_Å": {"O76–H105": 0.96}, "stiff_vibrations_per_cm": [3777, 3811], "bonded_neighbours_Å": {"O76": "H105 0.96, Ga65 1.88, In63 2.22", "O82": "H96 0.96, Ga84 1.95, In63 2.11", "H105": "O76 0.96"}, "bader_charges_e": {"O76": -1.27, "O82": -1.3, "H105": 0.63}, "gap_eV": {"r²SCAN+rVV10": 1.87, "HSE06-D3(BJ)": 3.0}, "band_edges_from_the_vacuum_eV": {"r²SCAN+rVV10": {"highest_filled": -5.87, "lowest_empty": -4.0}, "HSE06-D3(BJ)": {"highest_filled": -6.69, "lowest_empty": -3.68}}, "dipole_e_Å": -0.35}, {"state": "the arriving gas", "is": "a molecule of SiC₈H₂₂N₂", "lengths_Å": {"Si106–N113": 1.71}, "stiff_vibrations_per_cm": [1340, 1383, 2179, 2208, 3523, 3541], "bonded_neighbours_Å": {"Si106": "H107 1.48, H108 1.49, N113 1.71, N128 1.72", "N113": "H123 1.01, C110 1.47, Si106 1.71"}, "bader_charges_e": {"Si106": 2.87, "N113": -1.61}, "homo_lumo_gap_eV": {"r²SCAN+rVV10": 5.12, "HSE06-D3(BJ)": 5.51}}, {"state": "the path's start", "is": "a minimum", "energy_eV": -1.49, "lengths_Å": {"H105–N113": 1.65, "Si106–O82": 3.23, "O76–H105": 1.03, "Si106–N113": 1.75}, "bonded_neighbours_Å": {"O76": "H105 1.03, Ga65 1.86, In63 2.15", "O82": "H96 0.96, Ga84 1.96, In63 2.11", "H105": "O76 1.03", "Si106": "H108 1.48, H107 1.48, N128 1.73, N113 1.75", "N113": "H123 1.03, C110 1.49, Si106 1.75"}, "bader_charges_e": {"O76": -1.32, "O82": -1.29, "H105": 0.65, "Si106": 2.86, "N113": -1.58, "sum over the atoms from the gas": 0.12}, "gap_eV": {"r²SCAN+rVV10": 1.87, "HSE06-D3(BJ)": 2.94}, "dipole_e_Å": -0.07}, {"state": "intermediate 1", "is": "a minimum", "energy_eV": -1.38, "lengths_Å": {"H105–N113": 1.14, "Si106–O82": 3.29, "O76–H105": 1.4, "Si106–N113": 1.81}}, {"state": "the saddle", "is": "a saddle", "lengths_Å": {"H105–N113": 1.09, "Si106–O82": 2.03, "O76–H105": 1.52, "Si106–N113": 1.86}, "angles_deg": {"O76–H105–N113": 177, "Si106–N113–H105": 102, "N113–Si106–O82": 101}, "bonded_neighbours_Å": {"O76": "Ga65 1.80, In63 2.04", "O82": "H96 0.97, Si106 2.03, Ga84 2.03, In63 2.40", "H105": "N113 1.09", "Si106": "H108 1.49, H107 1.50, N128 1.77, N113 1.86, O82 2.03", "N113": "H123 1.04, H105 1.09, C110 1.51, Si106 1.86"}, "bader_charges_e": {"O76": -1.26, "O82": -1.36, "H105": 0.56, "Si106": 2.9, "N113": -1.49}, "gap_eV": {"r²SCAN+rVV10": 1.92, "HSE06-D3(BJ)": 2.86}, "dipole_e_Å": -0.27, "other_bonds_since_the_reactants": "Zn75–O100 parted"}, {"state": "the path's end", "is": "a minimum", "energy_eV": -1.06, "lengths_Å": {"H105–N113": 1.05, "Si106–O82": 1.74, "O76–H105": 1.65, "Si106–N113": 1.92}, "bonded_neighbours_Å": {"O76": "Ga65 1.81, In63 2.00", "O82": "H96 0.97, Si106 1.74, Ga84 2.33", "H105": "N113 1.05", "Si106": "H108 1.52, H107 1.53, O82 1.74, N128 1.77, N113 1.92", "N113": "H123 1.04, H105 1.05, C110 1.50, Si106 1.92"}, "bader_charges_e": {"O76": -1.22, "O82": -1.45, "H105": 0.52, "Si106": 2.97, "N113": -1.46}, "gap_eV": {"r²SCAN+rVV10": 1.78, "HSE06-D3(BJ)": 2.63}, "dipole_e_Å": -0.29, "other_bonds_since_the_reactants": "Ga84–O100 formed, and Ga51–O68, In63–O82 and Zn75–O100 parted"}, {"state": "the surface after the step", "is": "a minimum", "lengths_Å": {"Si106–O82": 1.68}, "stiff_vibrations_per_cm": [1410, 2246, 2263, 3285, 3693], "bonded_neighbours_Å": {"O76": "Ga65 1.81, In63 1.99", "O82": "H96 0.97, Si106 1.68", "Si106": "H108 1.47, H107 1.47, O82 1.68, N128 1.75"}, "bader_charges_e": {"O76": -1.19, "O82": -1.47, "Si106": 2.88}, "gap_eV": {"r²SCAN+rVV10": 2.0, "HSE06-D3(BJ)": 2.94}, "band_edges_from_the_vacuum_eV": {"r²SCAN+rVV10": {"highest_filled": -6.0, "lowest_empty": -4.01}, "HSE06-D3(BJ)": {"highest_filled": -6.67, "lowest_empty": -3.73}}, "dipole_e_Å": -0.4, "other_bonds_since_the_reactants": "Ga84–O100 formed, and Ga51–O68, In63–O82, Zn75–O100 and O82–Ga84 parted"}, {"state": "the leaving gas", "is": "a molecule of C₄H₁₁N", "lengths_Å": {"H105–N113": 1.02}, "stiff_vibrations_per_cm": [1637, 3434, 3515], "bonded_neighbours_Å": {"H105": "N113 1.02", "N113": "H105 1.02, H123 1.02, C110 1.47"}, "bader_charges_e": {"H105": 0.4, "N113": -1.18}, "homo_lumo_gap_eV": {"r²SCAN+rVV10": 5.46, "HSE06-D3(BJ)": 5.94}}]}, "structures": {"about": "Positions in Å of the reacting groups and the atoms that hold them, with the vacuum along +z. The slab is periodic in its plane, so two bonded atoms may be printed a cell apart. The minima and saddles are r²SCAN+rVV10's.", "the path's start": "In63 1.61 2.59 16.12; Ga65 4.71 3.24 14.78; O76 3.68 3.14 16.32; O82 0.88 4.23 17.23; Ga84 0.21 5.35 15.76; H96 0.31 4.20 18.00; H105 3.96 3.84 17.02; Si106 3.32 6.16 18.11; H107 2.85 6.09 16.70; H108 2.25 5.82 19.06; C109 6.07 3.15 18.83; C110 4.94 4.06 19.30; C111 5.43 4.92 20.47; C112 3.75 3.21 19.73; N113 4.55 4.91 18.14; H114 6.39 2.48 19.64; H115 5.75 2.54 17.98; H116 6.94 3.75 18.52; H117 4.62 5.55 20.85; H118 5.79 4.29 21.29; H119 6.25 5.57 20.14; H120 4.02 2.59 20.59; H121 3.42 2.55 18.92; H122 2.90 3.84 20.03; H123 5.42 5.27 17.72; C124 1.74 8.83 19.22; C125 3.24 8.68 19.46; C126 3.50 8.15 20.87; C127 3.92 10.05 19.31; N128 3.81 7.78 18.42; H129 1.55 9.25 18.23; H130 1.22 7.87 19.30; H131 1.30 9.51 19.96; H132 3.00 7.18 21.01; H133 4.57 8.01 21.04; H134 3.11 8.84 21.62; H135 3.75 10.46 18.31; H136 4.99 9.97 19.51; H137 3.49 10.76 20.03; H138 4.74 8.07 18.12", "the saddle": "In63 1.84 2.84 16.23; Ga65 4.69 3.28 14.83; O76 3.84 3.20 16.41; O82 1.52 5.00 17.25; Ga84 0.22 5.48 15.76; H96 1.00 4.69 18.01; H105 4.18 4.25 17.45; Si106 2.99 6.22 17.91; H107 3.28 6.23 16.43; H108 2.16 6.14 19.14; C109 5.81 3.31 19.19; C110 4.66 4.26 19.50; C111 5.07 5.26 20.57; C112 3.42 3.48 19.91; N113 4.36 5.01 18.22; H114 6.07 2.73 20.08; H115 5.53 2.62 18.38; H116 6.70 3.87 18.88; H117 4.24 5.93 20.81; H118 5.35 4.73 21.48; H119 5.92 5.86 20.24; H120 3.65 2.88 20.80; H121 3.09 2.80 19.12; H122 2.59 4.14 20.15; H123 5.25 5.46 17.92; C124 1.51 9.12 18.90; C125 3.01 8.91 19.12; C126 3.27 8.49 20.57; C127 3.72 10.24 18.86; N128 3.50 7.91 18.13; H129 1.33 9.55 17.91; H130 0.96 8.18 18.97; H131 1.10 9.82 19.63; H132 2.71 7.59 20.82; H133 4.33 8.30 20.73; H134 2.96 9.29 21.25; H135 3.66 10.52 17.80; H136 4.77 10.18 19.16; H137 3.25 11.04 19.43; H138 4.43 8.14 17.79", "the path's end": "In63 1.88 3.00 16.14; Ga65 4.64 3.30 14.80; O76 3.85 3.18 16.43; O82 1.97 5.57 17.23; Ga84 0.15 5.37 15.79; H96 1.34 5.43 17.96; H105 4.47 4.25 17.50; Si106 3.40 6.27 17.93; H107 4.05 6.32 16.54; H108 2.80 6.09 19.31; C109 6.13 3.18 19.19; C110 4.97 4.13 19.51; C111 5.35 5.07 20.64; C112 3.71 3.34 19.83; N113 4.73 4.94 18.26; H114 6.33 2.54 20.06; H115 5.88 2.55 18.33; H116 7.04 3.74 18.96; H117 4.53 5.74 20.88; H118 5.61 4.50 21.54; H119 6.23 5.68 20.36; H120 3.88 2.72 20.71; H121 3.46 2.68 18.99; H122 2.87 4.00 20.02; H123 5.63 5.37 17.97; C124 1.62 8.86 19.20; C125 3.15 8.92 19.17; C126 3.73 8.57 20.54; C127 3.57 10.35 18.82; N128 3.64 8.02 18.10; H129 1.20 9.22 18.26; H130 1.27 7.83 19.36; H131 1.23 9.49 20.00; H132 3.35 7.60 20.88; H133 4.82 8.51 20.50; H134 3.45 9.32 21.29; H135 3.29 10.61 17.79; H136 4.65 10.49 18.93; H137 3.08 11.07 19.49; H138 4.55 8.33 17.75"}, "notes_on_the_results": {"doubts": ["O76–H105 parted between the path's start and intermediate 1, where no saddle was located, so the saddles given are those of other parts of the step.", "In the saddle the molecule comes within 2.5 Å of its periodic image, so the values are those of a crowded layer.", "At the path's end what is to leave is still bonded to an overfull atom (Si106–N113). No sound way on from there was found, so a higher saddle may follow.", "This path's product lies 1.0 eV above the lowest that was found in r²SCAN+rVV10, so the rise to it is this path's alone, and the step's may be far lower."]}, "run_times": ["search for the step's paths with the learned potential PET-MAD and D3(BJ), 2 runs (138 atoms): 6,675 to 8,035 s each on 16 vCPUs (AMD EPYC).", "first guesses at the step's saddles with the learned potential PET-MAD and D3(BJ), 2 runs (138 atoms): 477 to 724 s each on 16 vCPUs (AMD EPYC).", "searches for saddles and their ends with a learned potential, and not DFT, 6 runs (138 atoms): 51 to 330 s each on one shared H100.", "turning groups about their bonds, with no energies, 2 runs: 4 to 5 s each on 4 vCPUs (AMD EPYC, Intel Xeon).", "relaxations with a learned potential, and not DFT, 3 runs (122 to 138 atoms): 53 to 67 s each on one shared H100.", "checks of the proposed structures with the learned potential PET-MAD and D3(BJ), 3 runs (138 atoms): 77 to 320 s each on 8 vCPUs (AMD EPYC, Intel Xeon).", "r²SCAN+rVV10 relaxation in VASP, with the learned potential PET-MAD choosing the steps, 13 runs (105 to 138 atoms): 792 to 3,147 s each on 32 vCPUs (AMD EPYC, Intel Xeon).", "r²SCAN+rVV10 single point in VASP, after a rough start in RPBE, 18 runs (105 to 138 atoms): 660 to 1,414 s each on 32 vCPUs (AMD EPYC, Intel Xeon).", "r²SCAN+rVV10 relaxation of a molecule in VASP, with the learned potential PET-MAD choosing the steps, 4 runs (16 to 33 atoms): 194 to 2,503 s each on 8 vCPUs (AMD EPYC).", "r²SCAN+rVV10 single point of a molecule in VASP, after a rough start in RPBE, 5 runs (16 to 33 atoms): 161 to 385 s each on 8 vCPUs (AMD EPYC).", "r²SCAN+rVV10 search for saddles and their ends in VASP, with the learned potential PET-MAD choosing the steps, 3 runs (138 atoms): 38,610 to 86,414 s each on 32 vCPUs (AMD EPYC).", "search for the lowest product with the learned potential PET-MAD and D3(BJ) (138 atoms): 932 s on 16 vCPUs (AMD EPYC).", "relaxations with the learned potential PET-MAD and D3(BJ) (122 atoms): 113 s on 16 vCPUs (Intel Xeon).", "rev-vdW-DF2 single point of a molecule in VASP, after a rough start in RPBE, 3 runs (16 to 33 atoms): 84 to 159 s each on 8 vCPUs (AMD EPYC, Intel Xeon).", "RPBE single point of a molecule in VASP, after a rough start in RPBE, 3 runs (16 to 33 atoms): 35 to 87 s each on 8 vCPUs (AMD EPYC, Intel Xeon).", "HSE06-D3(BJ) single point of a molecule in VASP, after a rough start in RPBE, 3 runs (16 to 33 atoms): 73 to 122 s each on 8 vCPUs (AMD EPYC, Intel Xeon).", "rev-vdW-DF2 single point in VASP, after a rough start in RPBE, 8 runs (105 to 138 atoms): 666 to 1,802 s each on 16 vCPUs (AMD EPYC).", "RPBE single point in VASP, after a rough start in RPBE, 8 runs (105 to 138 atoms): 390 to 1,165 s each on 16 vCPUs (AMD EPYC).", "HSE06-D3(BJ) single point in VASP, after a rough start in RPBE, 8 runs (105 to 138 atoms): 1,157 to 2,563 s each on 32 vCPUs (AMD EPYC, Intel Xeon).", "r²SCAN+rVV10 force constants by finite differences in VASP, 8 runs (105 to 138 atoms): 4,978 to 17,881 s each on 32 vCPUs (AMD EPYC, Intel Xeon).", "r²SCAN+rVV10 force constants by finite differences in VASP, 3 runs (16 to 33 atoms): 1,124 to 6,120 s each on 8 vCPUs (AMD EPYC).", "r²SCAN+rVV10 relaxation in VASP, by a preconditioned L-BFGS (122 atoms): 8,460 s on 32 vCPUs (AMD EPYC).", "r²SCAN+rVV10 relaxation of a molecule in VASP, by a preconditioned L-BFGS, 2 runs (16 atoms): 447 to 458 s each on 8 vCPUs (AMD EPYC)."]}